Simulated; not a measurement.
{"material": "LaSn₃ on InAlAs₂(001)", "family": "metallic compounds on III–V and II–VI semiconductors", "design": {"semiconductor": "InAlAs2", "face": "(001)", "contact": "LaSn3"}, "name": "LaSn₃ on InAlAs₂(001)", "semiconductor": "InAlAs2", "semiconductor_face": "(001)", "contact": "LaSn3", "contact_structure": "relaxed from COD 5910073", "contact_space_group": "Pm-3m", "spin": "none, so any magnetic order is left out", "terminating_element": null, "segregated_element": null, "method": "Periodic cells of alternating semiconductor and contact, each with two interfaces and its own orientation of the contact, which takes the strain. The learned potential PET-MAD chose each cell's endings and arrangement. Our DFT code then relaxed all but the semiconductor's middle in r²SCAN (PAW, 480 eV). A barrier joins r²SCAN's Fermi level to the bulk's HSE06 band edges through the electrostatic potential in that middle, with spin–orbit coupling in the valence edge. It and the interface energy are means of the cell's two interfaces. The interface energy is against the bulk semiconductor and the strained contact, whose strain energy is the learned potential's, at the chemical potentials given, which are in the middle of any range that is left free, and against the pure element for any added atoms. That with no reservoir has each cell at the potentials that favour it least, of those that the two crystals allow with the difference between the two mixed elements held as given. A relaxation has settled once its forces are under 0.12 eV/Å and the next step promises under 0.03 eV, or once they are under 0.35 eV/Å and two steps have gained under 0.03 eV.", "check_against_measurements": {"summary": "This method failed its comparison with measurements on such contacts. Against 47 published barriers of cleanly laid contacts on III–V crystals, nearly all pure metals and two on an antimony-covered face, it was 0.30 eV off (root mean square), and 0.19 eV too low on average. The difference between two contacts on one crystal was 0.22 eV off, which is worse than the 0.17 eV of predicting none, though the difference between two semiconductors under one metal did beat that. These compounds, the ordered alloys and interface energies are unchecked. So these values are this method's, and aren't known to be a real contact's.", "properties": {}}, "notes": ["arsenic's chemical potential is against its layers as r²SCAN relaxed them, which lie much further apart than in grey arsenic", "every interface is clean and at 0 K; the search lets the outer 3 to 4 Å of each crystal mix, which for a reactive metal can take up most or all of the contact, as that may be only 11 Å thick", "the search is short and can miss the lowest arrangement, and the barriers have no image lowering or band bending", "the k-mesh is shifted to leave out the zone's centre, so states at a band's very edge aren't sampled; a negative barrier means that the Fermi level lies in the band, and its size is rough", "VASP supplied the band edges' small steps from the k-mesh to the true extrema, and the spin–orbit shift", "the two mixed elements' chemical potentials differ as the energies of formation of InAs and AlAs do, or as nearly as the contact allows", "InAlAs₂ is an ordered crystal, which stands for the alloy with equal parts"], "caution": "Some of these results are doubtful; see the notes after them.", "electron_barrier_eV": 0.22, "hole_barrier_eV": 1.14, "hse06_band_gap_eV": 1.36, "interface_energy_J_per_m2": 0.14, "interface_energy_with_no_reservoir_J_per_m2": 0.79, "values_are": "means over the cells", "cells_without_a_result": 0, "barrier_standard_error_eV": 0.1, "barrier_standard_error_is": "from the 0.14 eV by which such a contact's cells usually scatter", "chemical_potentials_against_the_elements_eV": {"In": -0.37, "Al": -0.85, "As": -0.37, "La": -1.31, "Sn": -0.44}, "cells": [{"contact_face": "(100)", "contact_strains_percent": [-3.2, -3.2], "area_angstrom2": 86.3, "formula": "Al20As45In20La16Sn36", "electron_barrier_eV": 0.13, "hole_barrier_eV": 1.23, "interface_energy_J_per_m2": -0.0, "k_mesh": [4, 4, 1], "largest_force_eV_per_angstrom": 0.033, "relaxation_settled": true, "thickest_mixed_layer_angstrom": 0.0, "contact_atoms": 52, "contact_atoms_over_3.6_angstrom_from_the_semiconductors": 40, "structure_from_the_learned_potential": {"lattice_angstrom": [[4.156, 8.311, 0.0], [-8.311, 4.156, 0.0], [-4.161, 2.061, 41.886]], "species": ["Sn", "Sn", "Sn", "Sn", "Sn", "Sn", "Sn", "Sn", "La", "Sn", "Sn", "La", "La", "La", "As", "As", "As", "As", "As", "In", "In", "In", "In", "In", "As", "As", "As", "As", "As", "Al", "Al", "Al", "Al", "Al", "As", "As", "As", "As", "As", "In", "In", "In", "In", "In", "As", "As", "As", "As", "As", "Al", "Al", "Al", "Al", "Al", "As", "As", "As", "As", "As", "In", "In", "In", "In", "In", "As", "As", "As", "As", "As", "Al", "Al", "Al", "Al", "Al", "As", "As", "As", "As", "As", "In", "In", "In", "In", "In", "As", "As", "As", "As", "As", "Al", "Al", "Al", "Al", "Al", "As", "As", "As", "As", "As", "La", "La", "La", "Sn", "Sn", "La", "Sn", "Sn", "Sn", "Sn", "Sn", "Sn", "Sn", "Sn", "La", "La", "La", "La", "Sn", "Sn", "Sn", "Sn", "Sn", "Sn", "Sn", "Sn", "Sn", "Sn", "Sn", "Sn", "La", "La", "La", "La", "Sn", "Sn", "Sn", "Sn"], "cartesian_positions_angstrom": [[-2.126, 5.42, -16.018], [-6.177, 7.017, -16.014], [-4.044, 11.644, -16.03], [-0.086, 9.074, -16.002], [1.61, 6.15, -15.959], [-1.623, 2.182, -15.959], [-4.927, 4.034, -15.916], [-3.371, 8.438, -15.914], [0.01, 4.161, -13.909], [0.145, 1.001, -13.636], [-0.063, 7.316, -13.556], [-4.147, 6.246, -13.395], [-4.022, 2.262, -13.084], [-4.263, 10.232, -13.074], [2.1, 8.324, -12.018], [-6.206, 4.074, -11.96], [-2.08, 8.412, -11.961], [-2.192, 4.266, -11.877], [-6.103, 8.225, -11.879], [2.033, 6.181, -10.241], [-2.027, 2.161, -10.238], [-6.209, 6.166, -10.225], [-2.093, 6.326, -10.222], [-2.073, 10.4, -10.117], [-4.198, 10.405, -8.608], [-4.104, 2.073, -8.605], [0.022, 2.075, -8.637], [-0.013, 6.249, -8.634], [-4.152, 6.24, -8.595], [-4.133, 4.167, -7.244], [-4.17, 8.313, -7.245], [0.0, 0.013, -7.245], [0.004, 4.162, -7.269], [0.008, 8.309, -7.242], [-6.224, 4.156, -5.92], [-6.244, 8.314, -5.914], [2.082, 8.312, -5.908], [-2.06, 4.154, -5.914], [-2.079, 8.312, -5.919], [-2.078, 10.389, -4.298], [-6.233, 6.233, -4.298], [2.078, 6.233, -4.298], [-2.078, 2.078, -4.298], [-2.078, 6.233, -4.298], [-4.156, 2.078, -2.695], [-4.156, 6.233, -2.695], [-4.156, 10.389, -2.695], [0.0, 2.078, -2.695], [0.0, 6.233, -2.695], [-4.156, 4.156, -1.348], [-4.156, 8.311, -1.348], [0.0, 0.0, -1.348], [0.0, 4.156, -1.348], [0.0, 8.311, -1.348], [-6.233, 4.156, 0.0], [-6.233, 8.311, 0.0], [2.078, 8.311, 0.0], [-2.078, 4.156, 0.0], [-2.078, 8.311, 0.0], [-2.078, 10.389, 1.603], [-6.233, 6.233, 1.603], [2.078, 6.233, 1.603], [-2.078, 2.078, 1.603], [-2.078, 6.233, 1.603], [-4.156, 2.078, 3.206], [-4.156, 6.233, 3.206], [-4.156, 10.389, 3.206], [0.0, 2.078, 3.206], [0.0, 6.233, 3.206], [-4.156, 4.156, 4.554], [-4.156, 8.311, 4.554], [0.0, 0.0, 4.554], [0.0, 4.156, 4.554], [0.0, 8.311, 4.554], [-6.237, 4.148, 5.913], [-6.237, 8.294, 5.921], [2.078, 8.305, 5.909], [-2.075, 4.16, 5.922], [-2.076, 8.308, 5.913], [-2.084, 2.07, 7.494], [2.073, 6.228, 7.493], [-2.083, 10.383, 7.502], [-2.092, 6.242, 7.515], [-6.23, 6.214, 7.516], [-4.151, 2.076, 9.114], [-4.169, 10.362, 9.113], [-4.159, 6.22, 9.13], [-0.016, 2.028, 9.137], [0.008, 6.257, 9.136], [-0.003, 4.143, 10.396], [-4.132, 4.135, 10.461], [-4.188, 8.304, 10.463], [-0.088, 8.355, 10.47], [-4.077, 12.393, 10.468], [-6.162, 4.226, 11.876], [-2.159, 8.204, 11.878], [-2.032, 4.178, 11.921], [2.022, 4.103, 11.923], [2.073, 8.3, 11.959], [-0.199, 6.326, 13.096], [0.183, 1.95, 13.082], [-4.164, 6.216, 13.372], [3.06, 6.147, 13.519], [-3.066, 2.144, 13.535], [-2.078, 10.37, 13.938], [-1.962, 5.435, 15.909], [-6.35, 6.986, 15.905], [-4.081, 11.996, 15.943], [-0.074, 8.731, 15.938], [-4.937, 4.203, 16.009], [-3.368, 8.222, 16.006], [1.326, 6.117, 15.997], [-1.311, 2.159, 15.996], [-2.076, 10.366, 18.385], [2.078, 8.294, 18.523], [-4.155, 6.215, 18.561], [-0.001, 4.134, 18.476], [-7.245, 5.187, 18.512], [-3.137, 3.107, 18.465], [-5.17, 9.324, 18.472], [-1.058, 7.24, 18.518], [-5.18, 4.12, 20.951], [-1.056, 2.067, 20.921], [-3.122, 8.306, 20.954], [1.065, 6.205, 20.919], [-4.133, 11.389, 20.914], [-0.009, 9.344, 20.922], [-6.201, 7.268, 20.963], [-2.103, 5.153, 20.962], [-2.079, 10.374, 23.356], [2.086, 8.286, 23.391], [-4.152, 6.211, 23.489], [0.001, 4.14, 23.329], [-7.285, 5.207, 23.346], [-3.108, 3.112, 23.42], [-5.195, 9.308, 23.411], [-1.02, 7.232, 23.354]]}, "structure_relaxed_in_r2scan": {"lattice_angstrom": [[4.156, 8.311, 0.0], [-8.311, 4.156, 0.0], [-4.152, 2.055, 42.035]], "species": ["Sn", "Sn", "Sn", "Sn", "Sn", "Sn", "Sn", "Sn", "La", "Sn", "Sn", "La", "La", "La", "As", "As", "As", "As", "As", "In", "In", "In", "In", "In", "As", "As", "As", "As", "As", "Al", "Al", "Al", "Al", "Al", "As", "As", "As", "As", "As", "In", "In", "In", "In", "In", "As", "As", "As", "As", "As", "Al", "Al", "Al", "Al", "Al", "As", "As", "As", "As", "As", "In", "In", "In", "In", "In", "As", "As", "As", "As", "As", "Al", "Al", "Al", "Al", "Al", "As", "As", "As", "As", "As", "In", "In", "In", "In", "In", "As", "As", "As", "As", "As", "Al", "Al", "Al", "Al", "Al", "As", "As", "As", "As", "As", "La", "La", "La", "Sn", "Sn", "La", "Sn", "Sn", "Sn", "Sn", "Sn", "Sn", "Sn", "Sn", "La", "La", "La", "La", "Sn", "Sn", "Sn", "Sn", "Sn", "Sn", "Sn", "Sn", "Sn", "Sn", "Sn", "Sn", "La", "La", "La", "La", "Sn", "Sn", "Sn", "Sn"], "cartesian_positions_angstrom": [[-2.105, 5.397, -16.048], [-6.203, 7.069, -16.047], [-4.084, 11.72, -16.032], [-0.063, 9.044, -16.024], [1.568, 6.149, -15.985], [-1.57, 2.17, -15.984], [-4.941, 4.036, -15.951], [-3.366, 8.441, -15.948], [0.004, 4.158, -13.865], [0.104, 0.995, -13.555], [-0.075, 7.321, -13.529], [-4.154, 6.237, -13.447], [-4.027, 2.3, -13.156], [-4.278, 10.176, -13.151], [2.088, 8.315, -11.97], [-6.186, 4.07, -11.933], [-2.119, 8.402, -11.935], [-2.225, 4.25, -11.825], [-6.08, 8.224, -11.823], [2.056, 6.192, -10.225], [-2.052, 2.128, -10.226], [-6.212, 6.148, -10.22], [-2.095, 6.325, -10.22], [-2.076, 10.391, -10.115], [-4.189, 10.401, -8.571], [-4.118, 2.068, -8.572], [0.015, 2.064, -8.626], [-0.011, 6.249, -8.626], [-4.154, 6.235, -8.578], [-4.136, 4.16, -7.24], [-4.171, 8.309, -7.239], [-0.002, 0.007, -7.238], [0.002, 4.156, -7.278], [0.006, 8.306, -7.238], [-6.226, 4.159, -5.904], [-6.248, 8.314, -5.902], [2.079, 8.312, -5.893], [-2.06, 4.153, -5.903], [-2.082, 8.309, -5.904], [-2.078, 10.389, -4.298], [-6.233, 6.233, -4.298], [2.078, 6.233, -4.298], [-2.078, 2.078, -4.298], [-2.078, 6.233, -4.298], [-4.156, 2.078, -2.695], [-4.156, 6.233, -2.695], [-4.156, 10.389, -2.695], [0.0, 2.078, -2.695], [0.0, 6.233, -2.695], [-4.156, 4.156, -1.348], [-4.156, 8.311, -1.348], [0.0, 0.0, -1.348], [0.0, 4.156, -1.348], [0.0, 8.311, -1.348], [-6.233, 4.156, 0.0], [-6.233, 8.311, 0.0], [2.078, 8.311, 0.0], [-2.078, 4.156, 0.0], [-2.078, 8.311, 0.0], [-2.078, 10.389, 1.603], [-6.233, 6.233, 1.603], [2.078, 6.233, 1.603], [-2.078, 2.078, 1.603], [-2.078, 6.233, 1.603], [-4.156, 2.078, 3.206], [-4.156, 6.233, 3.206], [-4.156, 10.389, 3.206], [0.0, 2.078, 3.206], [0.0, 6.233, 3.206], [-4.156, 4.156, 4.554], [-4.156, 8.311, 4.554], [0.0, 0.0, 4.554], [0.0, 4.156, 4.554], [0.0, 8.311, 4.554], [-6.236, 4.146, 5.898], [-6.233, 8.296, 5.899], [2.078, 8.308, 5.886], [-2.078, 4.164, 5.899], [-2.075, 8.314, 5.898], [-2.085, 2.074, 7.478], [2.086, 6.23, 7.478], [-2.078, 10.385, 7.506], [-2.08, 6.244, 7.503], [-6.232, 6.215, 7.503], [-4.146, 2.081, 9.098], [-4.165, 10.37, 9.098], [-4.156, 6.226, 9.089], [-0.021, 2.039, 9.085], [0.022, 6.257, 9.084], [-0.001, 4.148, 10.358], [-4.122, 4.144, 10.444], [-4.189, 8.306, 10.444], [-0.057, 8.344, 10.448], [-4.098, 12.416, 10.448], [-6.169, 4.28, 11.813], [-2.142, 8.165, 11.811], [-2.021, 4.221, 11.87], [2.021, 4.071, 11.868], [2.078, 8.301, 11.89], [-0.235, 6.328, 13.174], [0.234, 1.965, 13.172], [-4.155, 6.22, 13.431], [3.036, 6.14, 13.467], [-3.035, 2.147, 13.471], [-2.076, 10.376, 13.861], [-1.964, 5.377, 15.942], [-6.341, 7.052, 15.941], [-4.08, 11.926, 15.971], [-0.07, 8.817, 15.968], [-4.986, 4.184, 16.021], [-3.314, 8.249, 16.02], [1.343, 6.141, 16.019], [-1.332, 2.137, 16.02], [-2.072, 10.37, 18.409], [2.081, 8.294, 18.54], [-4.152, 6.216, 18.55], [0.006, 4.137, 18.539], [-7.233, 5.195, 18.49], [-3.129, 3.098, 18.493], [-5.171, 9.335, 18.499], [-1.07, 7.234, 18.489], [-5.188, 4.124, 21.0], [-1.061, 2.06, 21.024], [-3.112, 8.305, 21.0], [1.073, 6.214, 21.023], [-4.142, 11.394, 20.969], [-0.001, 9.348, 20.97], [-6.203, 7.282, 21.03], [-2.098, 5.148, 21.029], [-2.074, 10.371, 23.471], [2.085, 8.291, 23.529], [-4.15, 6.214, 23.577], [0.005, 4.14, 23.488], [-7.294, 5.205, 23.492], [-3.102, 3.111, 23.5], [-5.197, 9.315, 23.502], [-1.007, 7.228, 23.487]]}}, {"contact_face": "(110)", "contact_strains_percent": [6.1, -0.0], "area_angstrom2": 103.6, "formula": "Al24As48In22La18Sn37", "electron_barrier_eV": 0.3, "hole_barrier_eV": 1.06, "interface_energy_J_per_m2": 0.29, "rough_electron_barriers_at_the_semiconductors_upper_and_lower_faces_from_the_field_in_its_middle_eV": [0.15, 0.46], "depth_of_the_deepest_atom_whose_bonding_differs_from_the_bulks_angstrom": 4.6, "k_mesh": [4, 2, 1], "largest_force_eV_per_angstrom": 0.09, "relaxation_settled": true, "thickest_mixed_layer_angstrom": 0.7, "contact_atoms": 55, "contact_atoms_over_3.6_angstrom_from_the_semiconductors": 40, "structure_from_the_learned_potential": {"lattice_angstrom": [[8.311, 0.0, 0.0], [0.0, 12.467, 0.0], [-1.445, 5.313, 38.533]], "species": ["Sn", "Sn", "Sn", "Sn", "Sn", "Sn", "Sn", "La", "La", "Sn", "In", "La", "La", "In", "As", "As", "As", "As", "As", "As", "In", "In", "Al", "Al", "Al", "Al", "Al", "Al", "As", "As", "As", "As", "As", "As", "In", "In", "In", "In", "In", "In", "As", "As", "As", "As", "As", "As", "Al", "Al", "Al", "Al", "Al", "Al", "As", "As", "As", "As", "As", "As", "In", "In", "In", "In", "In", "In", "As", "As", "As", "As", "As", "As", "Al", "Al", "Al", "Al", "Al", "Al", "As", "As", "As", "As", "As", "As", "In", "In", "In", "In", "In", "In", "As", "As", "As", "As", "As", "As", "Al", "Al", "Al", "Al", "Al", "Al", "As", "As", "As", "As", "As", "As", "La", "La", "Sn", "La", "La", "La", "Sn", "Sn", "Sn", "Sn", "Sn", "Sn", "Sn", "La", "La", "La", "Sn", "Sn", "Sn", "Sn", "Sn", "Sn", "Sn", "Sn", "Sn", "La", "La", "La", "Sn", "Sn", "Sn", "Sn", "Sn", "Sn", "Sn", "Sn", "Sn", "La", "La", "La", "Sn", "Sn", "Sn"], "cartesian_positions_angstrom": [[7.995, 5.198, -13.038], [5.024, 3.225, -13.093], [5.332, 9.411, -12.874], [7.735, 11.272, -13.126], [2.545, 7.061, -12.937], [2.485, 1.441, -13.273], [8.555, 1.154, -11.317], [8.194, 8.146, -11.411], [4.846, 0.089, -11.591], [5.184, 6.063, -11.939], [1.812, 11.04, -10.869], [2.344, 4.256, -10.843], [6.599, 3.78, -10.123], [5.99, 9.904, -9.825], [4.132, 2.21, -8.903], [0.179, 6.106, -8.816], [0.143, 10.306, -8.743], [3.664, 6.159, -8.594], [0.475, 2.184, -8.557], [3.74, 10.533, -8.683], [6.556, 0.626, -9.056], [5.995, 7.03, -9.334], [0.247, -0.066, -7.248], [8.392, 4.203, -7.164], [8.326, 8.236, -7.33], [4.142, 0.119, -7.364], [4.146, 4.146, -7.272], [3.957, 8.352, -7.316], [6.311, 0.019, -6.002], [6.246, 4.156, -5.936], [6.161, 8.308, -6.016], [2.212, 0.009, -5.843], [2.135, 4.145, -5.844], [1.988, 8.308, -5.862], [6.233, 10.389, -4.298], [6.233, 2.078, -4.298], [6.233, 6.233, -4.298], [2.078, 10.389, -4.298], [2.078, 2.078, -4.298], [2.078, 6.233, -4.298], [0.0, 10.389, -2.695], [0.0, 2.078, -2.695], [0.0, 6.233, -2.695], [4.156, 10.389, -2.695], [4.156, 2.078, -2.695], [4.156, 6.233, -2.695], [0.0, 0.0, -1.348], [8.311, 4.156, -1.348], [8.311, 8.311, -1.348], [4.156, 0.0, -1.348], [4.156, 4.156, -1.348], [4.156, 8.311, -1.348], [6.233, 0.0, 0.0], [6.233, 4.156, 0.0], [6.233, 8.311, 0.0], [2.078, 0.0, 0.0], [2.078, 4.156, 0.0], [2.078, 8.311, 0.0], [6.233, 10.389, 1.603], [6.233, 2.078, 1.603], [6.233, 6.233, 1.603], [2.078, 10.389, 1.603], [2.078, 2.078, 1.603], [2.078, 6.233, 1.603], [0.0, 10.389, 3.206], [0.0, 2.078, 3.206], [0.0, 6.233, 3.206], [4.156, 10.389, 3.206], [4.156, 2.078, 3.206], [4.156, 6.233, 3.206], [0.0, 0.0, 4.554], [8.311, 4.156, 4.554], [8.311, 8.311, 4.554], [4.156, 0.0, 4.554], [4.156, 4.156, 4.554], [4.156, 8.311, 4.554], [6.231, -0.042, 5.934], [6.235, 4.169, 5.91], [6.232, 8.351, 5.924], [2.081, -0.024, 5.915], [2.074, 4.151, 5.897], [2.077, 8.298, 5.916], [2.05, 6.213, 7.494], [2.078, 2.072, 7.467], [6.219, 6.268, 7.476], [6.223, 2.068, 7.461], [2.098, 10.366, 7.514], [6.232, 10.38, 7.602], [4.143, 6.19, 9.08], [4.151, 2.103, 9.066], [-0.004, 2.063, 9.06], [0.058, 10.385, 9.186], [8.276, 6.198, 9.122], [4.122, 10.36, 9.231], [4.025, 8.187, 10.48], [8.193, 4.082, 10.428], [0.168, 8.262, 10.447], [4.191, 4.134, 10.449], [4.171, 0.096, 10.444], [0.06, 12.527, 10.462], [6.245, 8.25, 11.812], [2.052, 4.365, 11.731], [6.292, 12.303, 11.798], [6.149, 4.068, 11.941], [2.085, 8.211, 12.11], [2.104, 0.089, 11.979], [4.209, 10.457, 12.919], [8.138, 5.974, 13.126], [1.55, 2.427, 13.478], [3.939, 5.707, 13.818], [0.052, 10.397, 13.124], [6.538, 1.802, 13.991], [6.131, 8.209, 14.481], [3.763, 2.599, 15.473], [3.345, 8.858, 15.737], [6.279, 11.036, 15.671], [6.501, 4.489, 15.838], [1.386, 6.581, 15.885], [0.662, 0.182, 15.601], [6.656, 7.397, 17.498], [1.021, 3.313, 17.272], [3.557, 12.066, 17.138], [0.66, 9.903, 17.089], [3.828, 5.313, 17.204], [6.466, 1.504, 17.282], [1.12, 6.488, 18.929], [3.707, 2.468, 18.975], [6.313, 10.623, 18.838], [6.661, 4.384, 19.002], [0.802, 0.26, 18.891], [3.741, 8.7, 18.754], [3.868, 5.567, 20.526], [6.382, 1.241, 20.562], [0.93, 9.63, 20.543], [6.6, 7.517, 20.731], [1.005, 3.329, 20.665], [3.611, 11.688, 20.311], [6.565, 4.307, 22.334], [0.87, 0.288, 22.147], [3.727, 8.619, 22.22], [3.683, 2.46, 22.194], [6.467, 10.522, 22.198], [0.93, 6.333, 22.221], [0.967, 3.092, 24.155], [3.72, 11.848, 23.486], [6.39, 7.468, 23.978], [3.716, 5.244, 23.754], [6.542, 1.113, 23.863], [0.949, 9.664, 23.974]]}, "structure_relaxed_in_r2scan": {"lattice_angstrom": [[8.311, 0.0, 0.0], [0.0, 12.467, 0.0], [-1.526, 5.307, 38.652]], "species": ["Sn", "Sn", "Sn", "Sn", "Sn", "Sn", "Sn", "La", "La", "Sn", "In", "La", "La", "In", "As", "As", "As", "As", "As", "As", "In", "In", "Al", "Al", "Al", "Al", "Al", "Al", "As", "As", "As", "As", "As", "As", "In", "In", "In", "In", "In", "In", "As", "As", "As", "As", "As", "As", "Al", "Al", "Al", "Al", "Al", "Al", "As", "As", "As", "As", "As", "As", "In", "In", "In", "In", "In", "In", "As", "As", "As", "As", "As", "As", "Al", "Al", "Al", "Al", "Al", "Al", "As", "As", "As", "As", "As", "As", "In", "In", "In", "In", "In", "In", "As", "As", "As", "As", "As", "As", "Al", "Al", "Al", "Al", "Al", "Al", "As", "As", "As", "As", "As", "As", "La", "La", "Sn", "La", "La", "La", "Sn", "Sn", "Sn", "Sn", "Sn", "Sn", "Sn", "La", "La", "La", "Sn", "Sn", "Sn", "Sn", "Sn", "Sn", "Sn", "Sn", "Sn", "La", "La", "La", "Sn", "Sn", "Sn", "Sn", "Sn", "Sn", "Sn", "Sn", "Sn", "La", "La", "La", "Sn", "Sn", "Sn"], "cartesian_positions_angstrom": [[8.124, 5.31, -13.113], [4.963, 3.205, -13.114], [5.401, 9.439, -12.857], [7.799, 11.299, -13.229], [2.613, 7.083, -13.003], [2.458, 1.312, -13.377], [8.514, 1.188, -11.434], [8.232, 8.142, -11.408], [4.788, 0.082, -11.574], [5.274, 6.097, -12.028], [1.784, 11.053, -11.007], [2.445, 4.231, -10.846], [6.744, 3.77, -10.277], [5.954, 9.848, -9.789], [4.189, 2.231, -8.893], [0.126, 6.102, -8.774], [0.138, 10.306, -8.76], [3.598, 6.166, -8.557], [0.485, 2.186, -8.522], [3.689, 10.497, -8.677], [6.605, 0.653, -9.124], [5.927, 6.981, -9.374], [0.239, -0.055, -7.234], [8.353, 4.178, -7.142], [8.292, 8.237, -7.332], [4.196, 0.086, -7.392], [4.142, 4.152, -7.268], [3.95, 8.346, -7.307], [6.321, 0.009, -5.971], [6.22, 4.161, -5.897], [6.147, 8.306, -5.985], [2.238, 0.006, -5.859], [2.118, 4.149, -5.836], [1.967, 8.313, -5.856], [6.233, 10.389, -4.298], [6.233, 2.078, -4.298], [6.233, 6.233, -4.298], [2.078, 10.389, -4.298], [2.078, 2.078, -4.298], [2.078, 6.233, -4.298], [0.0, 10.389, -2.695], [0.0, 2.078, -2.695], [0.0, 6.233, -2.695], [4.156, 10.389, -2.695], [4.156, 2.078, -2.695], [4.156, 6.233, -2.695], [0.0, 0.0, -1.348], [8.311, 4.156, -1.348], [8.311, 8.311, -1.348], [4.156, 0.0, -1.348], [4.156, 4.156, -1.348], [4.156, 8.311, -1.348], [6.233, 0.0, 0.0], [6.233, 4.156, 0.0], [6.233, 8.311, 0.0], [2.078, 0.0, 0.0], [2.078, 4.156, 0.0], [2.078, 8.311, 0.0], [6.233, 10.389, 1.603], [6.233, 2.078, 1.603], [6.233, 6.233, 1.603], [2.078, 10.389, 1.603], [2.078, 2.078, 1.603], [2.078, 6.233, 1.603], [0.0, 10.389, 3.206], [0.0, 2.078, 3.206], [0.0, 6.233, 3.206], [4.156, 10.389, 3.206], [4.156, 2.078, 3.206], [4.156, 6.233, 3.206], [0.0, 0.0, 4.554], [8.311, 4.156, 4.554], [8.311, 8.311, 4.554], [4.156, 0.0, 4.554], [4.156, 4.156, 4.554], [4.156, 8.311, 4.554], [6.23, -0.036, 5.92], [6.236, 4.164, 5.907], [6.232, 8.344, 5.907], [2.082, -0.016, 5.901], [2.076, 4.146, 5.896], [2.079, 8.293, 5.901], [2.058, 6.214, 7.498], [2.08, 2.067, 7.481], [6.232, 6.267, 7.482], [6.228, 2.064, 7.472], [2.11, 10.368, 7.491], [6.229, 10.376, 7.58], [4.152, 6.192, 9.068], [4.156, 2.091, 9.07], [-0.003, 2.045, 9.062], [0.06, 10.394, 9.114], [8.29, 6.218, 9.107], [4.127, 10.354, 9.184], [4.056, 8.19, 10.468], [8.203, 4.083, 10.403], [0.174, 8.309, 10.421], [4.188, 4.137, 10.446], [4.177, 0.067, 10.429], [0.059, 12.49, 10.456], [6.286, 8.312, 11.771], [2.046, 4.351, 11.707], [6.294, 12.267, 11.78], [6.164, 4.083, 11.903], [2.083, 8.223, 12.068], [2.099, 0.029, 11.946], [4.232, 10.454, 12.989], [8.141, 5.966, 13.146], [1.587, 2.354, 13.422], [3.921, 5.617, 13.918], [0.087, 10.336, 13.341], [6.512, 1.8, 13.971], [6.079, 8.106, 14.429], [3.728, 2.594, 15.505], [3.332, 8.899, 15.81], [6.266, 11.002, 15.744], [6.501, 4.485, 15.834], [1.371, 6.688, 15.889], [0.607, 0.24, 15.665], [6.691, 7.44, 17.503], [1.006, 3.398, 17.301], [3.526, 12.118, 17.135], [0.672, 9.928, 17.08], [3.857, 5.356, 17.27], [6.491, 1.467, 17.294], [1.091, 6.471, 18.994], [3.673, 2.492, 19.013], [6.322, 10.644, 18.864], [6.624, 4.457, 19.016], [0.786, 0.295, 18.901], [3.776, 8.687, 18.789], [3.824, 5.614, 20.6], [6.396, 1.34, 20.621], [0.935, 9.628, 20.558], [6.619, 7.472, 20.763], [1.0, 3.339, 20.724], [3.712, 11.632, 20.295], [6.543, 4.394, 22.391], [0.838, 0.226, 22.193], [3.679, 8.672, 22.288], [3.669, 2.503, 22.205], [6.456, 10.589, 22.234], [0.854, 6.277, 22.262], [0.993, 3.01, 24.191], [3.709, 11.896, 23.515], [6.322, 7.615, 24.015], [3.721, 5.294, 23.871], [6.575, 1.037, 23.956], [0.966, 9.656, 24.041]]}}], "notes_on_the_results": {"notes": ["in cell 1 the two interfaces together are rich in the semiconductor's anions, as the search could choose among a face's endings and add atoms; a real contact with fewer to draw on could have another barrier", "a negative interface energy may mean that the two crystals gain by reacting, or may come from where a free chemical potential was put in its range. The barrier is that of the arrangements found, and another search could give a different one", "the search could add or remove atoms at the chemical potentials given, as if from a reservoir, and the interface energy includes what that gained; had the two crystals been their only source, with pure elements left over or the alloy's proportions shifted, the same cells would give 0.79 J/m², or less if those elements reacted in turn", "along (001) this ordered alloy is a stack of pure planes, and the search tried only three of each face's four endings, so which parent compound's layer meets the contact, and a surplus of up to a plane, may come from that limit or from only a slight preference"]}, "run_times": ["structure search with the learned potential PET-MAD, 2 runs (137 to 149 atoms): 628 to 671 s each on 16 vCPUs (AMD EPYC).", "r²SCAN relaxation in our DFT code, 2 runs (137 to 149 atoms): 240 to 309 s each on 16 vCPUs (AMD EPYC, Intel Xeon).", "r²SCAN single point in our DFT code (137 atoms): 487 s on 60 vCPUs (AMD EPYC).", "r²SCAN single point in our DFT code (149 atoms): 89 s on 60 vCPUs (Intel Xeon)."]}